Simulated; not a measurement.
{"formula": "Zr3SiO8", "space_group": "I-42m", "property": "quasiparticle band gap", "method": {"name": "G₀W₀ from r²SCAN, without phonons or spin–orbit coupling, but for the values that name the coupling", "program": "dft", "known_error": "In our tests on 47 oxides of early transition metals, G₀W₀ from r²SCAN was nearly always too wide: by 0.3 eV on average against ten band gaps, and by 1.2 against 37 edges of absorption. With Ti, V or Cr that is probably partly because our basis is incomplete."}, "notes": ["Those differ slightly, which adds to the error of any difference between the runs, and can by itself fail a check.", "For the gap with spin–orbit coupling, each band edge is moved as the coupling moves it in r²SCAN.", "Excitons absorb light below this gap: by some tens of meV in a covalent semiconductor, by up to several tenths of an eV in an oxide, and by 1 to 4 eV where molecular ions or separate groups, such as NO₂⁻ or VO₄³⁻, hold them.", "The DFT code gives the quasiparticle levels, and our own scripts extrapolate them in plane waves and k-points and interpolate them onto a denser mesh of k-points.", "Coordinates of k are in the reciprocal axes of the conventional cell."], "values": {"band_gap_eV": 6.15, "gap_type": "indirect", "valence_top_at": "zone-boundary point k = (0, 0, 1)", "conduction_bottom_at": "zone-boundary point k = (0.5, 0.5, 0)", "least_direct_gap_eV": 6.35, "least_direct_gap_at": "near k = (0.6, 0, 0)", "numerical_error_eV": 0.09, "quasiparticle_weight_at_valence_top": 0.77, "quasiparticle_weight_at_conduction_bottom": 0.82, "gap_between_the_same_states_in_r²SCAN_eV": 4.53, "gap_between_the_same_states_with_bare_exchange_eV": 15.2, "band_gap_with_spin_orbit_eV": 6.15, "least_direct_gap_with_spin_orbit_eV": 6.34}, "structure": {"cell": {"a": 4.966, "c": 10.455}, "sites": [["Zr", "2a", 0, 0, 0], ["Zr", "4d", 0, 0.5, 0.25], ["Si", "2b", 0, 0, 0.5], ["O", "8i", 0.1893, 0.1893, 0.1613], ["O", "8i", 0.201, 0.201, 0.4161]], "relaxed_in": "r²SCAN", "starting_structure": "a calculated one from the Open Quantum Materials Database"}, "ground_state": {"method": "r²SCAN", "program": "dft", "energy_above_hull_meV_per_atom": 47, "band_gap_eV": 4.53, "magnetic_order": "none"}, "notes_on_the_results": {"notes": ["On 32 k-points, with the screening and the empty bands cut off at 100 eV, G₀W₀'s gap is an unconverged 5.77 eV. Extrapolating the mesh, from 16 and 32 points, changes that by 0.00 eV. Extrapolating the basis, by runs with harder PAW files and cutoffs of up to 260 eV on a coarser mesh, and by a remainder that is fitted to higher cutoffs in small cells, changes it by +0.38 eV. The numerical error is about ±0.09 eV, mostly from the basis.", "Spin–orbit coupling changes r²SCAN's gap by under 0.02 eV."]}, "run_times": {"this_property": ["G₀W₀@r²SCAN quasiparticle energies with their ground state, 3 runs (12 atoms, 337 bands, 100 eV screening cutoff): from 24 s (16 k-points) to 45 s (32 k-points) on 4 vCPUs (AMD EPYC), summing to 1.7 min.", "G₀W₀@r²SCAN quasiparticle energies with their ground state, 2 runs (12 atoms, 16 k-points): 4.5 min (359 bands, 105 eV screening cutoff) and 14 min (665 bands, 165 eV screening cutoff) on 4 vCPUs (AMD EPYC).", "G₀W₀@r²SCAN quasiparticle energies with their ground state (12 atoms, 16 k-points, 1,271 bands, 260 eV screening cutoff): 12 min on 16 vCPUs (AMD EPYC).", "r²SCAN single point with band energies (12 atoms, 75 k-points, bands at 6 k-points): 9 s on 4 vCPUs (AMD EPYC).", "r²SCAN+SOC single point with band energies (12 atoms, 75 k-points, with a search for the band edges over many further k-points): 13 s on 16 vCPUs (AMD EPYC).", "Together these used 4.7 vCPU-hours."]}}